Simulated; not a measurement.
{"material": "amorphous SiO₂/largely crystalline HfO₂ with an oxide layer of 75% Sr and 25% Eu", "family": "dipole layers between amorphous silica and largely crystalline hafnia", "design": {"dopant": "Eu", "codopant": "Sr", "share": 75}, "added_cations_1e14_per_cm2": {"Eu": 1.81, "Sr": 5.44}, "method": "Learned potentials made this structure. NEP89 quenched the two films, and PET-MAD relaxed them, and then, with every mass set to 25 u, melted the middle of the stack at 5000 K, held it at 3200 K for 4.5 ps, cooled it to 1400 K in 9 ps and then to 100 K, and relaxed it. r²SCAN in VASP at 420 eV (PAW, Γ point, dipole correction) then relaxed it for up to 12 steps, towards 0.12 eV/Å. Atoms tagged 0 stayed where the potentials put them, and those tagged 2 moved as one body. A threshold shift is the vacuum step of a blank, which is the same stack with a layer of HfO₂, less this stack's. The learned potential is poor for open 4f shells, so it melted Y in place of Eu, and only the DFT relaxation tells the two apart. There Eu is trivalent, with its 4f electrons held in the core, so their levels are left out of the gap. Our DFT code has no PAW file of Eu, Gd or Yb with 4f in the core, so VASP calculated these cells. The undoped ones are our DFT code's.", "check_against_measurements": "This method missed its check: for six elements, differences between mean shifts were 0.32 V off, where 0.25 was allowed and predicting no change gives 0.44. That supports a large change's direction, and not its size. The other quantities are unchecked. No measured shift was compared for Eu. Measured with Sr alone, in other stacks: the most negative of five caps of unknown dose (Kirsch et al., Applied Physics Letters, 2008), whose shifts were 0.25 to 0.6 V in size (Sivasubramani et al., VLSI Symposium 2007).", "limits": "There is no silicon channel, gate metal or fixed charge, and the layer was put at the interface by hand. The potentials have no explicit long-range electrostatics. PET-MAD's energies favour large dipoles more than r²SCAN's do, so it probably exaggerates differences between layers. The slab's free faces can set its gap. The melt's height is fixed by an assumed volume for each oxide, which the added thickness mostly repeats.", "note": "This is one small glass. Its step scatters from glass to glass by 0.6 to 1.2 V, depending on the layer, so only the mean of many is a prediction. A state's shares are of its weight inside VASP's PAW spheres, and another division would give other shares.", "zero_of_the_shifts": "The blank only adds HfO₂ to HfO₂, which should shift nothing, yet its vacuum step lies 0.26 ± 0.05 V from that of the stack with no layer, for an unknown cause. So the zero of these shifts is unsure by about that much, and those from the blank were mostly more negative than the measured ones.", "threshold_shift_of_all_cells_V": {"mean": -1.008, "standard_error": 0.083, "cells": 128, "mean_from_the_stack_with_no_layer": -0.743}, "r2SCAN": {"vacuum_step_hafnia_less_silica_eV": -0.254, "slab_gap_eV": 4.043, "highest_filled_state_shares": {"O": 0.95, "Si": 0.0, "Hf": 0.05, "Sr": 0.0, "Eu": 0.0}, "lowest_empty_state_shares": {"O": 0.25, "Si": 0.03, "Hf": 0.52, "Sr": 0.15, "Eu": 0.05}, "threshold_shift_V": -1.67, "largest_force_left_eV_per_angstrom": 0.254, "dopants": {"Eu": {"effective_coordination_number": 4.82, "oxygen_bond_angstrom": 2.282, "share_of_its_oxygens_on_Si": 0.6, "share_of_its_oxygens_on_Hf": 0.4}, "Sr": {"effective_coordination_number": 5.02, "oxygen_bond_angstrom": 2.531, "share_of_its_oxygens_on_Si": 0.67, "share_of_its_oxygens_on_Hf": 0.37}}, "Si_O_Si_bridges": 42, "oxygens_on_one_Si": 12, "O_O_bonds": 0}, "structure_from_the_learned_potentials": {"cell_angstrom": [10.5, 10.5, 29.0], "elements": "O O O O O Si O Si O O O O Si O Si O Si O Si O O O O Si O Si Si Si O Si O O O Si O Si Si O Si Si O O Si O O Si O Si O O O O O O O Si Si O O O O Si O O O O O O Si O O Si O O O O Hf O Hf Hf Hf Hf O O O O O O O Hf O O O O O O Hf O Hf Hf O O O O O O Hf O O O O Hf O Hf O O O Hf O Hf O O O O Hf O O O O O Hf Hf Hf O O Hf Hf O O Hf O Hf Hf Hf Sr O Eu Sr O O O O O O Sr Eu O Sr O Sr Sr", "tags": "11101000101010011001111111101001000111111101001000110011101000000100001011211122222121222121112122121111212211212121222222112212221211111211211211111111111111111", "positions_angstrom": [[3.773, 2.068, 10.031], [2.683, 7.832, 10.013], [5.971, 7.265, 14.848], [7.817, 4.798, 7.991], [1.013, 4.936, 11.664], [1.522, 1.25, 6.24], [5.402, 3.393, 7.734], [4.64, 0.647, 6.371], [6.469, 9.309, 13.307], [2.52, 8.545, 5.42], [4.2, 4.578, 9.801], [1.077, 5.396, 6.721], [4.363, 0.642, 9.51], [9.558, 6.74, 7.952], [8.636, 4.002, 6.834], [9.362, 1.036, 9.224], [3.801, 7.687, 11.203], [3.071, 0.876, 6.126], [10.462, 2.067, 8.593], [3.928, 8.924, 12.319], [3.244, 6.459, 12.139], [6.983, 6.919, 12.285], [5.032, 0.987, 12.955], [2.37, 5.08, 12.558], [9.138, 3.786, 14.439], [9.717, 7.962, 15.286], [4.931, 9.877, 13.24], [1.106, 8.886, 6.137], [9.569, 6.593, 16.171], [4.436, 5.568, 5.739], [0.708, 10.421, 5.677], [0.611, 2.993, 9.793], [4.964, 9.688, 5.737], [10.241, 6.297, 6.532], [1.336, 2.779, 5.634], [6.977, 7.712, 13.707], [4.221, 3.361, 10.895], [9.538, 3.134, 11.855], [5.948, 2.38, 12.97], [9.126, 2.628, 13.37], [3.238, 3.762, 12.11], [9.525, 5.086, 10.025], [2.011, 4.146, 6.267], [7.552, 2.025, 13.078], [1.316, 8.785, 7.764], [4.153, 4.334, 8.218], [5.686, 3.124, 11.549], [5.995, 3.208, 6.209], [0.04, 7.7, 5.754], [4.352, 5.691, 7.359], [7.726, 8.925, 10.614], [8.555, 7.916, 14.081], [7.597, 3.036, 6.104], [9.241, 5.176, 5.865], [3.028, 10.228, 9.297], [10.44, 4.037, 10.847], [6.879, 7.58, 10.801], [9.753, 3.099, 7.575], [7.438, 6.621, 9.629], [5.626, 4.54, 5.345], [3.855, 8.33, 7.659], [4.02, 8.399, 6.029], [4.667, 7.1, 5.293], [5.421, 1.825, 5.605], [1.115, 1.322, 7.785], [5.617, 0.14, 10.311], [2.792, 3.655, 7.62], [5.012, 0.698, 7.955], [2.661, 8.774, 8.681], [3.067, 4.83, 5.225], [9.971, 1.261, 13.627], [8.626, 5.834, 8.92], [5.625, 0.342, 20.114], [5.649, 3.122, 19.883], [2.188, 2.074, 23.774], [7.33, 5.491, 18.018], [3.925, 9.499, 19.618], [5.697, 5.646, 20.102], [7.438, 8.472, 23.347], [2.186, 5.886, 22.252], [0.438, 8.473, 23.35], [0.438, 3.221, 23.349], [7.438, 6.999, 21.959], [9.186, 3.118, 19.878], [0.437, 9.723, 21.765], [0.45, 0.287, 18.046], [0.438, 1.75, 21.959], [5.689, 7.327, 23.773], [0.438, 4.473, 21.767], [5.653, 6.84, 18.484], [9.186, 9.766, 23.72], [3.921, 5.578, 18.119], [2.209, 5.609, 20.152], [3.941, 2.813, 17.956], [9.187, 2.074, 23.773], [7.406, 0.264, 18.252], [3.938, 8.472, 23.35], [7.437, 1.749, 21.959], [5.656, 1.602, 18.44], [5.687, 5.885, 22.251], [7.403, 2.804, 18.166], [3.912, 0.312, 18.09], [9.109, 1.641, 16.379], [9.185, 8.325, 19.74], [2.187, 7.325, 23.775], [0.614, 5.506, 18.089], [5.687, 0.636, 22.249], [9.188, 7.325, 23.774], [5.654, 8.315, 19.876], [2.224, 8.342, 19.988], [3.936, 4.471, 21.768], [0.439, 9.48, 19.615], [7.437, 9.722, 21.763], [2.222, 6.888, 18.604], [3.936, 9.722, 21.766], [5.859, 1.424, 16.404], [2.185, 9.767, 23.723], [2.187, 0.636, 22.25], [0.438, 7.0, 21.96], [9.188, 0.637, 22.248], [5.688, 2.076, 23.774], [5.687, 4.517, 23.725], [9.238, 0.33, 20.094], [9.193, 5.65, 19.961], [7.438, 3.221, 23.35], [3.938, 1.749, 21.96], [2.202, 3.088, 19.812], [3.937, 6.998, 21.963], [7.435, 4.472, 21.766], [2.185, 4.516, 23.726], [7.442, 4.23, 19.635], [9.188, 5.886, 22.25], [7.448, 9.4, 19.676], [3.909, 8.037, 18.008], [2.027, 1.582, 16.149], [2.175, 1.632, 18.298], [3.925, 4.174, 19.598], [9.187, 4.515, 23.723], [2.166, 0.372, 20.04], [9.157, 1.629, 18.374], [5.688, 9.767, 23.722], [0.434, 4.189, 19.635], [9.221, 6.885, 18.243], [3.938, 3.221, 23.35], [7.307, 10.266, 8.679], [9.228, 9.241, 16.164], [4.074, 1.569, 15.366], [3.096, 7.575, 14.63], [5.394, 3.127, 14.267], [7.337, 8.008, 18.006], [4.221, 9.882, 14.701], [0.423, 2.848, 18.059], [0.706, 8.378, 14.774], [0.554, 8.0, 18.128], [8.853, 0.227, 11.633], [0.139, 0.354, 15.667], [2.127, 5.216, 14.127], [7.21, 3.602, 15.918], [5.252, 7.596, 10.518], [0.509, 4.335, 15.869], [6.896, 9.7, 16.123]]}, "structure_after_r2SCAN": {"cell_angstrom": [10.5, 10.5, 29.0], "elements": "O O O O O Si O Si O O O O Si O Si O Si O Si O O O O Si O Si Si Si O Si O O O Si O Si Si O Si Si O O Si O O Si O Si O O O O O O O Si Si O O O O Si O O O O O O Si O O Si O O O O Hf O Hf Hf Hf Hf O O O O O O O Hf O O O O O O Hf O Hf Hf O O O O O O Hf O O O O Hf O Hf O O O Hf O Hf O O O O Hf O O O O O Hf Hf Hf O O Hf Hf O O Hf O Hf Hf Hf Sr O Eu Sr O O O O O O Sr Eu O Sr O Sr Sr", "tags": "11101000101010011001111111101001000111111101001000110011101000000100001011211122222121222121112122121111212211212121222222112212221211111211211211111111111111111", "positions_angstrom": [[3.749, 2.074, 10.019], [2.634, 7.852, 10.023], [6.23, 7.278, 14.992], [7.817, 4.798, 7.991], [1.11, 4.971, 11.58], [1.522, 1.25, 6.24], [5.402, 3.393, 7.734], [4.64, 0.647, 6.371], [6.507, 9.262, 13.296], [2.52, 8.545, 5.42], [4.195, 4.587, 9.797], [1.077, 5.396, 6.721], [4.319, 0.638, 9.496], [9.558, 6.74, 7.952], [8.636, 4.002, 6.834], [9.413, 1.053, 9.246], [3.789, 7.695, 11.17], [3.071, 0.876, 6.126], [10.462, 2.067, 8.593], [3.96, 8.929, 12.285], [3.274, 6.482, 12.134], [6.773, 6.833, 12.285], [5.132, 1.0, 12.933], [2.418, 5.09, 12.529], [9.15, 3.806, 14.25], [9.69, 8.072, 15.053], [4.976, 9.89, 13.18], [1.106, 8.886, 6.137], [9.574, 6.787, 16.032], [4.436, 5.568, 5.739], [0.708, 10.421, 5.677], [0.689, 3.065, 9.693], [4.964, 9.688, 5.737], [10.241, 6.297, 6.532], [1.336, 2.779, 5.634], [7.012, 7.644, 13.669], [4.243, 3.356, 10.871], [9.605, 3.206, 11.729], [6.084, 2.376, 12.846], [9.191, 2.635, 13.182], [3.314, 3.772, 12.128], [9.596, 5.156, 9.992], [2.011, 4.146, 6.267], [7.66, 1.927, 12.901], [1.316, 8.785, 7.764], [4.153, 4.334, 8.218], [5.744, 3.096, 11.427], [5.995, 3.208, 6.209], [0.04, 7.7, 5.754], [4.352, 5.691, 7.359], [7.67, 8.845, 10.687], [8.659, 7.845, 13.721], [7.597, 3.036, 6.104], [9.241, 5.176, 5.865], [2.982, 10.243, 9.265], [10.524, 4.084, 10.76], [6.799, 7.506, 10.786], [9.753, 3.099, 7.575], [7.418, 6.551, 9.66], [5.626, 4.54, 5.345], [3.855, 8.33, 7.659], [4.02, 8.399, 6.029], [4.667, 7.1, 5.293], [5.421, 1.825, 5.605], [1.115, 1.322, 7.785], [5.494, 0.082, 10.375], [2.792, 3.655, 7.62], [5.012, 0.698, 7.955], [2.661, 8.774, 8.681], [3.067, 4.83, 5.225], [10.095, 1.322, 13.521], [8.626, 5.834, 8.92], [5.768, 0.435, 19.948], [5.791, 3.23, 19.737], [2.333, 2.17, 23.601], [7.464, 5.582, 17.872], [4.066, 9.596, 19.447], [5.843, 5.745, 19.941], [7.583, 8.568, 23.174], [2.331, 5.981, 22.079], [0.582, 8.569, 23.177], [0.583, 3.317, 23.176], [7.583, 7.094, 21.786], [9.324, 3.234, 19.744], [0.582, 9.819, 21.592], [0.567, 0.374, 17.906], [0.583, 1.846, 21.786], [5.834, 7.422, 23.6], [0.583, 4.569, 21.594], [5.796, 6.925, 18.325], [9.33, 9.862, 23.547], [4.065, 5.678, 17.983], [2.333, 5.72, 19.977], [4.085, 2.903, 17.836], [9.331, 2.17, 23.6], [7.563, 0.361, 18.102], [4.083, 8.567, 23.177], [7.581, 1.845, 21.786], [5.811, 1.714, 18.321], [5.832, 5.981, 22.078], [7.544, 2.897, 18.054], [4.064, 0.403, 17.923], [9.371, 1.941, 16.294], [9.343, 8.431, 19.572], [2.332, 7.421, 23.602], [0.726, 5.606, 17.915], [5.831, 0.732, 22.076], [9.332, 7.42, 23.602], [5.782, 8.423, 19.683], [2.365, 8.444, 19.792], [4.08, 4.567, 21.595], [0.582, 9.572, 19.46], [7.582, 9.818, 21.59], [2.352, 6.986, 18.434], [4.08, 9.817, 21.593], [6.019, 1.536, 16.292], [2.33, 9.862, 23.55], [2.332, 0.732, 22.077], [0.583, 7.095, 21.787], [9.332, 0.733, 22.075], [5.832, 2.172, 23.601], [5.832, 4.613, 23.552], [9.382, 0.424, 19.942], [9.334, 5.749, 19.811], [7.582, 3.317, 23.177], [4.082, 1.845, 21.787], [2.363, 3.204, 19.688], [4.082, 7.094, 21.79], [7.58, 4.568, 21.593], [2.329, 4.612, 23.553], [7.58, 4.334, 19.494], [9.332, 5.982, 22.077], [7.594, 9.497, 19.524], [4.046, 8.134, 17.824], [2.119, 1.789, 16.064], [2.321, 1.753, 18.2], [4.072, 4.277, 19.456], [9.332, 4.611, 23.55], [2.31, 0.468, 19.878], [9.289, 1.758, 18.281], [5.833, 9.863, 23.549], [0.583, 4.313, 19.498], [9.356, 6.979, 18.109], [4.082, 3.317, 23.178], [7.388, 10.442, 8.935], [9.068, 9.443, 15.677], [4.189, 1.699, 15.269], [2.956, 7.655, 14.561], [5.583, 3.209, 14.109], [7.498, 8.097, 17.897], [4.271, 9.897, 14.646], [0.583, 2.924, 18.019], [0.676, 8.517, 14.542], [0.685, 8.115, 17.937], [8.906, -0.498, 12.345], [0.265, 0.457, 15.558], [2.138, 5.259, 14.091], [7.323, 3.759, 15.8], [5.199, 7.565, 10.424], [0.542, 4.173, 15.769], [6.714, 9.67, 16.098]]}, "run_times": ["melt and quench of 2 cells with the learned potential PET-MAD, 64 runs (161 atoms): 1,931 to 5,747 s each on 4 vCPUs (AMD EPYC, Intel Xeon).", "r²SCAN relaxation in VASP, 128 runs (161 atoms): 1,063 to 5,224 s each on 16 vCPUs (AMD EPYC, Intel Xeon).", "HSE06 single point in VASP, 4 runs (161 atoms): 1,303 to 2,457 s each on 16 vCPUs (AMD EPYC, Intel Xeon)."]}